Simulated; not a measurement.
{"formula": "TaHI6", "space_group": "P-1", "property": "orbital make-up of the electronic states", "method": {"name": "r²SCAN+rVV10, with Löwdin's projections of the states", "program": "our DFT code", "known_error": "In our tests on 61 crystals, our DFT code and VASP agreed within 0.05 eV on a centre and 1 point on a share nine times in ten, but another choice of orbitals often changes a share by 10 to 60% of itself, and typically moves a centre by 0.1 eV, or by 0.3 for an early metal's d and 0.7 for a metal's p."}, "notes": ["Our DFT code projects the states on free atoms' orbitals, made orthogonal by Löwdin's method, and our own script averages over energy, so counts and shares are approximate.", "A shell's centre is the mean energy of the middle 80% of its filled states, over all its element's atoms, and its marks are the means around their 10% and 90% points. Its count includes its share of the bonds, so a formally empty shell has one too.", "Energies are from the valence-band top, and states are counted down to −12 eV, or −17 for Ta 5d and I 5p. A shell may have gaps between its marks, so its centre is a mean and needn't be a level. Weight in a distant band can pull a mark far out, and the centre too.", "The shares of the highest filled and the lowest empty state are means over any states that are degenerate with them. Those within 0.3 eV can differ, since a flatter band nearby can outweigh that state.", "The rest of the states lies in shells that aren't named, such as most elements' outer s, or in no orbital, as between the atoms. Most metals' empty p shells aren't projected on, so their neighbours' counts and shares take in part of that weight.", "These states are calculated without spin–orbit coupling, which would split I 5p and Ta 5d.", "The remaining notes are on the crystal's structure and ground state.", "With spin–orbit coupling a gap in r²SCAN+rVV10 is usually too narrow, so it needn't be nearer the real one than the gap without."], "caution": "The crystal's structure or ground state is in some doubt; see the notes after the results.", "structure": {"cell": {"a": 7.055, "b": 7.032, "c": 7.595, "alpha": 91.01, "beta": 116.01, "gamma": 119.55}, "sites": [["Ta", "1a", 0, 0, 0], ["H", "1d", 0.5, 0, 0], ["I", "2i", 0.1473, 0.2361, 0.7572], ["I", "2i", 0.1643, 0.3932, 0.2512], ["I", "2i", 0.488, 0.0768, 0.2352]], "relaxed_in": "r²SCAN+rVV10", "starting_structure": "a calculated one from the Alexandria database"}, "values": {"filled_shells": {"Ta 5d": {"electrons_per_atom": 3.6, "centre_eV": null, "lower_mark_eV": null, "upper_mark_eV": -1.4}, "H 1s": {"electrons_per_atom": 0.7, "centre_eV": -5.53, "lower_mark_eV": -5.8, "upper_mark_eV": -3.5}, "I 5p": {"electrons_per_atom": 5.1, "centre_eV": -1.97, "lower_mark_eV": -4.0, "upper_mark_eV": -0.4}}, "shares_within_0.3_eV_of_the_valence_band_top_percent": {"I 5p": 98, "Ta 5d": 1, "the rest": 1}, "shares_within_0.3_eV_of_the_conduction_band_bottom_percent": {"Ta 5d": 70, "I 5p": 27, "H 1s": 1, "the rest": 3}, "shares_of_the_highest_filled_state_percent": {"I 5p": 99, "the rest": 1}, "shares_of_the_lowest_empty_state_percent": {"Ta 5d": 75, "I 5p": 20, "H 1s": 2, "the rest": 3}}, "ground_state": {"method": "r²SCAN+rVV10", "program": "our DFT code", "energy_above_hull_meV_per_atom": 26, "magnetic_order": "none"}, "notes_on_the_results": {"notes": ["Part of Ta 5d lies far down, among the s bands, which pull its lower mark down to −7.6 eV, and can pull its centre too, which comes out at −2.95 eV, so neither is given as a value.", "The remaining notes are on the crystal's structure and ground state.", "At its size, the gap in r²SCAN+rVV10 is typically 20 to 40% too narrow, by our tests, and can be under half the real one."]}, "run_times": {"this_property": ["Our DFT code, r²SCAN+rVV10 single point with density of states (8 atoms, 100 k-points, 990-point k-mesh for the density of states): 71 s on 16 vCPUs (Intel Xeon)."]}}